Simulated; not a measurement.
{"formula": "Ag14Mg2Te9", "space_group": "P-1", "property": "orbital make-up of the electronic states", "method": {"name": "r²SCAN+rVV10, with Löwdin's projections of the states", "program": "our DFT code", "known_error": "In our tests on 61 crystals, our DFT code and VASP agreed within 0.05 eV on a centre and 1 point on a share nine times in ten, but another choice of orbitals often changes a share by 10 to 60% of itself, and typically moves a centre by 0.1 eV, or by 0.3 for an early metal's d and 0.7 for a metal's p."}, "notes": ["Our DFT code projects the states on free atoms' orbitals, made orthogonal by Löwdin's method, and our own script averages over energy, so counts and shares are approximate.", "A shell's centre is the mean energy of the middle 80% of its filled states, over all its element's atoms, and its marks are the means around their 10% and 90% points. Its count includes its share of the bonds, so a formally empty shell has one too.", "Energies are from the valence-band top, and states are counted down to −12 eV, or −17 for Te 5s and Te 5p. A shell may have gaps between its marks, so its centre is a mean and needn't be a level. Weight in a distant band can pull a mark far out, and the centre too.", "The shares of the highest filled and the lowest empty state are means over any states that are degenerate with them. Those within 0.3 eV can differ, since a flatter band nearby can outweigh that state.", "These states are calculated without spin–orbit coupling, which would split Te 5p, and could mix or swap the make-up of the band edges.", "The remaining notes are on the crystal's structure and ground state.", "The ground state's band edges weren't searched for again with spin–orbit coupling, so its gap with that may be too wide. The ground state's two gaps alone don't show whether spin–orbit coupling has inverted the bands.", "r²SCAN+rVV10 puts Cu's and Ag's filled d levels too high, so such a compound's gap is typically 0.6 to 1.1 eV too narrow, and can close.", "With spin–orbit coupling a gap in r²SCAN+rVV10 is usually too narrow, unless the bands are inverted, so it needn't be nearer the real one than the gap without."], "caution": "Some of these results are doubtful; see the notes after them.", "values": {"filled_shells": {"Ag 4d": {"electrons_per_atom": 9.9, "centre_eV": -4.56, "lower_mark_eV": -5.6, "upper_mark_eV": -3.2}, "Te 5s": {"electrons_per_atom": 1.8, "centre_eV": -11.78, "lower_mark_eV": -12.1, "upper_mark_eV": -7.7}, "Te 5p": {"electrons_per_atom": 4.9, "centre_eV": -3.17, "lower_mark_eV": -5.7, "upper_mark_eV": -0.9}}, "shares_within_0.3_eV_of_the_valence_band_top_percent": {"Te 5p": 74, "Ag 4d": 21, "the rest": 4}, "shares_within_0.3_eV_of_the_conduction_band_bottom_percent": {"Te 5s": 24, "Te 5p": 24, "Ag 4d": 5, "the rest": 48}, "shares_of_the_highest_filled_state_percent": {"Te 5p": 76, "Ag 4d": 22, "the rest": 2}, "shares_of_the_lowest_empty_state_percent": {"Te 5s": 29, "Te 5p": 14, "Ag 4d": 4, "the rest": 53}}, "structure": {"cell": {"a": 7.959, "b": 8.086, "c": 11.23, "alpha": 89.65, "beta": 89.21, "gamma": 61.43}, "sites": [["Ag", "2i", 0.0169, 0.2766, 0.3841], ["Ag", "2i", 0.0505, 0.6649, 0.1112], ["Ag", "2i", 0.0839, 0.9419, 0.2576], ["Ag", "2i", 0.2272, 0.0153, 0.5729], ["Ag", "2i", 0.3468, 0.988, 0.0849], ["Ag", "2i", 0.3544, 0.6693, 0.9508], ["Ag", "2i", 0.3961, 0.6698, 0.4312], ["Mg", "2i", 0.2867, 0.3515, 0.7401], ["Te", "1a", 0, 0, 0], ["Te", "2i", 0.054, 0.6236, 0.3571], ["Te", "2i", 0.2999, 0.3351, 0.9889], ["Te", "2i", 0.3353, 0.6706, 0.6913], ["Te", "2i", 0.3991, 0.9958, 0.3348]], "relaxed_in": "r²SCAN+rVV10", "starting_structure": "a calculated one from the Alexandria database"}, "ground_state": {"method": "r²SCAN+rVV10", "program": "our DFT code", "energy_above_hull_meV_per_atom": 56, "magnetic_order": "none"}, "notes_on_the_results": {"notes": ["At the conduction-band bottom the band is so light that few k-points lie near it, so the shares within 0.3 eV of it may be off by 10 points.", "The rest of the states lies in shells that aren't named, such as most elements' outer s, or in no orbital, as between the atoms. At the conduction-band bottom it is so large that the named shells are a poor description. Most metals' empty p shells aren't projected on, so their neighbours' counts and shares take in part of that weight."]}, "run_times": {"this_property": ["Our DFT code, r²SCAN+rVV10 single point with density of states (25 atoms, 60 k-points, 320-point k-mesh for the density of states): 2.6 min on 16 vCPUs (AMD EPYC)."]}}